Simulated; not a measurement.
{"formula": "KIn2F8", "space_group": "C2/m", "property": "relaxed structure and formation energy", "method": {"name": "r²SCAN", "program": "dft", "known_error": "On oxides and halides in our tests, it missed measured formation enthalpies by 0.07 eV per atom and volumes by 1% on average. Its competing phases and elements may have used any of our builds. Put on one zero, their energies agreed within 0.13 meV per atom in nine of ten, but about one magnetic run in fifty ended in another state."}, "notes": ["The hull is built from a list of measured and predicted phases of these elements, in the same method. Most of those were relaxed by a learned potential and then loosely by DFT, which in a few left the potential's cell as it was.", "A label such as F1 counts that element's sites, in the structure's order.", "The formation energy is relative to bcc K, tetragonal In and F₂ molecules.", "Our list of phases has no other structure of this formula, so none was compared.", "Where the moments lie on non-metals, the gap in r²SCAN can be far narrower than a hybrid functional's.", "r²SCAN can choose the wrong magnetic order, or give one to a crystal that really has none."], "caution": "Some of these results are doubtful; see the notes after them.", "values": {"formation_energy_eV_per_atom": -2.619, "energy_above_hull_meV_per_atom": 24, "cohesive_energy_eV_per_atom": 3.77, "band_gap_eV": 1.57, "gap_is_direct": false, "least_direct_gap_eV": 1.59, "density_g_per_cm3": 4.88, "volume_Å3_per_atom": 13.01, "magnetic_order": "ferromagnetic", "kind_of_order_is_decided_in_this_method": false, "net_moment_μB_per_formula_unit": 1.0, "dimensions_of_bonding": 3, "is_polar": false, "nearest_neighbours_Å": {"F–F": 1.93, "In–F": 2.09, "K–F": 2.79}, "neighbours": {"K": "12 F at 2.79 to 2.96 Å [KF₁₂ cuboctahedron]", "In": "8 F at 2.09 to 2.40 Å", "F1": "2 In at 2.10 Å (153° apart) and 1 K at 2.79 Å", "F2": "1 F at 1.93 Å, 2 In at 2.40 Å and 1 K at 2.96 Å", "F3": "2 In at 2.09 and 2.22 Å (109° apart) and 2 K at 2.82 and 2.85 Å"}, "shortest_distances_of_other_pairs_Å": {"In–In": 3.51, "K–In": 3.86}, "lowest_mixture_of_other_formulas": [{"formula": "KIn2F7", "space_group": "Immm", "share_of_atoms": 0.909, "formation_energy_eV_per_atom": -2.902, "structure_is_from": "the Materials Project"}, {"formula": "F2", "space_group": "C2/c", "share_of_atoms": 0.091, "formation_energy_eV_per_atom": -0.048, "structure_is_from": "the Materials Project"}], "energy_above_that_mixture_meV_per_atom": 24}, "structure": {"cell": {"a": 6.578, "b": 10.677, "c": 4.088, "beta": 94.48}, "sites": [["K", "2a", 0, 0, 0], ["In", "4h", 0, 0.3068, 0.5], ["F", "4g", 0, 0.2611, 0], ["F", "4i", 0.4414, 0, 0.2098], ["F", "8j", 0.198, 0.1378, 0.5303]], "relaxed_in": "r²SCAN", "before_relaxation": {"source": "a calculated one from the Alexandria database", "space_group": "C2/m", "cell": {"a": 6.701, "b": 10.933, "c": 4.144, "beta": 93.86}, "sites": [["K", "2a", 0, 0, 0], ["In", "4h", 0, 0.3072, 0.5], ["F", "4g", 0, 0.2621, 0], ["F", "4i", 0.4432, 0, 0.2159], ["F", "8j", 0.1978, 0.139, 0.5272]]}}, "notes_on_the_results": {"notes": ["DFT reaches this structure both by itself and after a learned potential has taken the relaxation's first steps. No distortion of lower symmetry was looked for, except any that an order of spins or orbitals brings, so the crystal may be unstable against one.", "Through its 8 F, In shares edges with 3 In, and corners with 2 In. That count leaves out K.", "The magnetic order is undecided, since the lowest states are too close to rank with confidence.", "The band gap is indirect, from a point near k = (0.24, 1, −0.25) to the zone-boundary point k = (0, 1, 0.5). Both edges of the gap belong to the minority spin. The least direct gap within one spin lies at the zone-boundary point k = (0, 1, 0.5). Here k is in the reciprocal axes of the conventional cell."]}, "run_times": {"relaxation_and_ground_state": ["The learned potential PET-MAD, first guess at the structure, which DFT may not use (11 atoms): 15 s on 4 vCPUs (Intel Xeon).", "r²SCAN single point, 11 runs: from 9 s (11 atoms, 72 k-points, spin-polarised, light settings) to 30 s (11 atoms, 72 k-points, spin-polarised) on 4 vCPUs (Intel Xeon), summing to 2.5 min.", "r²SCAN single point, 11 runs (spin-polarised): from 6 s (22 atoms, 45 k-points, light settings) to 13 s (22 atoms, 144 k-points) on 16 vCPUs, summing to 1.8 min.", "r²SCAN relaxation, 2 runs (11 atoms, spin-polarised): 10 s (45 k-points, 6 steps) and 66 s (288 k-points, 11 steps) on 16 vCPUs (Intel Xeon).", "r²SCAN single point with band energies, 3 runs (11 atoms, 288 k-points, spin-polarised): from 15 s (bands at 10 k-points) to 28 s (bands at 130 k-points) on 16 vCPUs (Intel Xeon), summing to 60 s.", "Together these used 76 vCPU-minutes."]}}